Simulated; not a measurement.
{"formula": "Li4TcH5", "space_group": "I4/m", "property": "refractive index and optical absorption", "method": {"name": "r²SCAN by independent particles, moved to HSE06's gap, without excitons, local fields, phonons or spin–orbit coupling", "program": "dft", "known_error": "In our tests on 54 crystals with direct gaps over 1.2 eV, it missed the refractive index measured below the gap by 3% on average, while Abbe numbers were about a quarter too high, and absorption near the edge was often only half the measured."}, "notes": ["The onsets share the error of HSE06's gap. In our tests on 150 semiconductors to which it gave 1 to 4 eV, HSE06 missed the measured gap by 0.3 eV on average, and was up to about 1 eV too narrow in ionic ones.", "Coordinates of k are in the reciprocal axes of the conventional cell."], "values": {"refractive_index_at_long_wavelengths": 2.29, "electronic_permittivity": 5.27, "refractive_index_at_589_nm": 2.49, "refractive_index_at_589_nm_by_polarisation": {"across c": 2.51, "along c": 2.45}, "birefringence_at_long_wavelengths": 0.075, "birefringence_at_589_nm": 0.065, "abbe_number": null, "onset_of_direct_absorption_at_1_per_μm_eV": 2.41, "onset_above_band_gap_eV": 0.35, "onset_of_direct_absorption_at_10_per_μm_eV": 2.94, "direct_absorption_at_589_nm_per_μm": 0, "efficiency_of_an_ideal_solar_cell_0.5_μm_thick_by_direct_absorption_percent": 12.1}, "structure": {"cell": {"a": 6.56, "c": 3.745}, "sites": [["Li", "8h", 0.2159, 0.3782, 0], ["Tc", "2a", 0, 0, 0], ["H", "2b", 0, 0, 0.5], ["H", "8h", 0.0607, 0.7342, 0]], "relaxed_in": "r²SCAN", "starting_structure": "a calculated one from the Alexandria database"}, "ground_state": {"method": "r²SCAN", "program": "dft", "energy_above_hull_meV_per_atom": 0, "magnetic_order": "none"}, "notes_on_the_results": {"notes": ["Every transition is moved up by 0.81 eV, which makes the least direct gap 2.30 eV, as in HSE06. The band gap in HSE06 is 2.06 eV, and without phonons nothing is absorbed between the two.", "The transition across r²SCAN's least direct gap, at the zone-boundary point k = (1, 0, 0), is forbidden or nearly so: its Kane energy 2|p|²/m is under 0.01 eV. The first transition at that point whose mean Kane energy is 1 eV or more lies 1.66 eV higher.", "Some polarisation reaches 1 per μm at 2.36 eV, and at 2.46 eV all of them do, a spread of 0.10 eV. By axis, it is first reached at 2.46 eV across c and 2.36 eV along c.", "Up to 9 eV, the mean ε₂, smoothed by 0.1 eV, has peaks of 3.9 at 3.5 eV and 9.3 at 6.8 eV.", "The mean index rises by 0.2387 from 656 to 486 nm, for an Abbe number of 6.3, which doesn't count, since the crystal absorbs at or near those wavelengths.", "Sunlight (AM1.5G) offers 13.2 mA/cm² above the band gap of 2.06 eV, of which a film 500 nm thick on a mirror, with no reflection at its front, absorbs 7.5 by direct transitions. With only the radiative loss of a perfect absorber with that gap, a film's efficiency would be 12.1%.", "The remaining notes are on the crystal's structure and ground state.", "At its size, the gap in r²SCAN is typically 20 to 40% too narrow, by our tests, and can be under half the real one."]}, "run_times": {"this_property": ["HSE06 single point with band energies (10 atoms, 192 k-points, bands at 2 k-points): 9 s on 16 vCPUs (Intel Xeon).", "r²SCAN single point with independent-particle optics (10 atoms, 180 k-points, 90-point k-mesh for the optics, 44 bands, k·p interpolation between the k-points): 27 s on 4 vCPUs (Intel Xeon).", "r²SCAN single point with independent-particle optics (10 atoms, 180 k-points, 1 k-point for the optics, 18 empty bands): 8 s on 4 vCPUs (Intel Xeon).", "Together these used 4.7 vCPU-minutes."]}}